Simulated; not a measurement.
{"formula": "InAl4Sb5", "space_group": "Imm2", "property": "point defect", "of": {"defect": "In on Al's site", "site": ["Al", "4d", 0, 0.2021, 0.0005]}, "method": {"name": "r²SCAN+rVV10 supercell at one k-point, searched from several starting structures in PBEsol, corrected for its size, and set against HSE06's band edges", "program": "VASP 6.6.1, with our DFT code for the band edges and the permittivity, and pydefect 0.10.1 for the correction", "known_error": "This sort of defect wasn't checked systematically, but donors' levels deeper than 0.1 eV were 0.4 eV from measured ones on average, and anion vacancies' 0.6 eV; formation energies were 0.5 eV off for Schottky and Frenkel pairs, nearly all in halides, and a like calculation of neutral oxygen vacancies was 0.8 eV off."}, "notes": ["An electron that might trap itself beside it wasn't sought. Only the nearest neighbours are listed, so longer bonds may be left out.", "The remaining notes are on the crystal's structure and ground state.", "The gap in r²SCAN+rVV10 is typically 20 to 30% too narrow, by our tests.", "With spin–orbit coupling a gap in r²SCAN+rVV10 is usually too narrow, so it needn't be nearer the real one than the gap without."], "structure": {"cell": {"a": 4.401, "b": 22.021, "c": 6.23}, "sites": [["In", "2a", 0, 0, 0], ["Al", "4d", 0, 0.2021, 0.0005], ["Al", "4d", 0, 0.3975, 0.9989], ["Sb", "2b", 0, 0.5, 0.2244], ["Sb", "4d", 0, 0.1053, 0.2564], ["Sb", "4d", 0, 0.3, 0.2548]], "relaxed_in": "r²SCAN+rVV10", "starting_structure": "a calculated one, made by putting other elements into a structure from the Materials Project or the Crystallography Open Database and relaxing it with the learned potential PET-OMat"}, "values": {"host_band_gap_eV": 1.6, "stable_charges": [0], "transition_levels": [], "formation_energy_with_fermi_level_at_valence_band_top_eV": {"0": 0.0}, "formation_energy_with_fermi_level_in_mid_gap_eV": 0.0, "growth_for_these_energies": {"favours_the_defect": "most", "chemical_potentials_from_elements_at_0_K_eV": {"In": 0.0, "Al": -0.07}, "in_equilibrium_with": ["solid InAlSb₂ from Alexandria"]}}, "ground_state": {"method": "r²SCAN+rVV10", "program": "our DFT code", "energy_above_hull_meV_per_atom": 3, "magnetic_order": "none"}, "notes_on_the_results": {"notes": ["Charges from +2 to −2 were calculated, in a supercell of 50 atoms whose images lie 10.8 Å apart. There, at one mean-value k-point, away from Γ, VASP relaxed 14 defect structures with PBEsol, and then, with r²SCAN+rVV10, the best at each charge that the defect held. A relaxation stops, often at its first step in the second functional, once it is predicted to gain under 4 meV more in the first or 8 meV in the second, and that gain is counted. One that runs out of steps may have up to 50 meV left. The size correction (after Kumagai and Oba) uses a static permittivity of 12.3. Of two sites it is on the one that is lowest at a charge of 0, by 0.03 eV in PBEsol. Its other charges were started only there, and on another site its levels may differ.", "Aligned by the mean electrostatic potential, HSE06's valence-band top lies 0.18 eV below r²SCAN+rVV10's, and its conduction-band bottom 0.15 eV above r²SCAN+rVV10's, whose gap is 1.27 eV with the supercell's settings. These values leave out spin–orbit coupling, which narrows the ground state's gap by 0.18 eV. Unless it is said below, a deep level stays put while those edges move, so its depth changes by that edge's shift.", "The defect is neutral at every Fermi level, with no level in the gap.", "At a charge of 0, it has 4 Sb at 2.80 Å, where Al had 4 Sb at 2.68 Å.", "These energies put the crystal 3 meV per atom above its competing phases of other formulas, which is within the functional's error, so it is taken as level with them, which narrows the chemical potentials' range or fixes them."]}, "run_times": {"this_property": ["Our DFT code, r²SCAN single point, 2 runs (10 atoms): 10 s (25 k-points) and 25 s (120 k-points) on 4 vCPUs (Intel Xeon).", "Our DFT code, r²SCAN single point with band energies, 5 runs (10 atoms): from 6 s (25 k-points, bands at 7 k-points) to 62 s (25 k-points, bands at 63 k-points) on 4 vCPUs, summing to 1.8 min.", "Our DFT code, HSE06 single point with band energies (10 atoms, 64 k-points, bands at 3 k-points): 3.0 min on 16 vCPUs (AMD EPYC).", "Our DFT code, r²SCAN DFPT Γ-point phonons, permittivity and Born charges with their ground state (10 atoms, 80 k-points, 280-point k-mesh for the density and further k-points of its own for the field's response): 2.2 min on 16 vCPUs (AMD EPYC).", "pydefect, finite-size charge corrections, 12 runs: 2 to 3 s each on 4 vCPUs (AMD EPYC), summing to 30 s.", "Its runs, timed or not, include those on the perfect crystal, and any on an element, but not those behind its hull of competing phases."]}}